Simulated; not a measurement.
{"formula": "SrFe12O19", "space_group": "P6_3/mmc", "property": "the optical frequencies, with the atoms that move in each", "method": {"name": "lattice dynamics at Γ, starting from the crystal as relaxed in revPBE", "program": "our DFT code", "in_general": "The harmonic frequencies at the zone centre of the primitive cell are calculated in the ground state's own method and magnetic order, for a metal or an insulator. They leave out the longitudinal shift, anharmonicity and the rest of the zone, so they can't show that a crystal is stable. Against 15 or more crystals' measurements, r²SCAN's and HSE06's highest frequency was typically 2 or 3% off, more if soft. Our DFT code gives the force constants, or VASP the forces on displaced atoms, from which our own scripts take them. The scripts impose the crystal's symmetry and the acoustic sum rule, and find the modes.", "caveats": ["The ground state's runs didn't search the filling of the open d or f shell, so a state of lower energy, perhaps with a gap, may have been missed."]}, "structure": {"cell": {"a": 5.914, "c": 23.364}, "sites": [["Sr", "2c", "1/3", "2/3", 0.25], ["Fe", "2a", 0, 0, 0], ["Fe", "2b", 0, 0, 0.25], ["Fe", "4f", "1/3", "2/3", 0.526], ["Fe", "4f", "1/3", "2/3", 0.6905], ["Fe", "12k", 0.1693, 0.3386, 0.109], ["O", "4e", 0, 0, 0.1518], ["O", "4f", "1/3", "2/3", 0.0555], ["O", "6h", 0.8182, 0.6364, 0.25], ["O", "12k", 0.1589, 0.3178, 0.5521], ["O", "12k", 0.4984, 0.9968, 0.152]], "relaxed_in": "revPBE", "starting_structure": "a measured one from the Crystallography Open Database"}, "values": {"lowest_optical_vibration_at_Γ_in_cm⁻¹": null, "highest_vibration_at_Γ_without_the_longitudinal_shift_in_cm⁻¹": null}, "notes_on_the_results": {"notes": ["Optical vibrations: no result. This cell's response would need more memory than we allow."]}, "run_times": {"this_calculation": ["Our DFT code, revPBE DFPT Γ-point phonons with their ground state, out of memory (64 atoms, 243 k-points, spin-polarised): 30 min on 16 vCPUs (AMD EPYC)."]}}